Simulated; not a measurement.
{"formula": "Au2(Se6)(AsF6)2", "space_group": "P-1", "property": "spin–orbit splittings at the band edges", "method": {"name": "r²SCAN with spin–orbit coupling", "program": "dft", "known_error": "In our tests on 11 semiconductors with no atom heavier than tellurium, r²SCAN's split-off energies were typically 5% under the measured ones (in Carrier and Wei, arXiv:cond-mat/0403409), while its gaps are usually too narrow, and its spin splittings have had only one test against measurement (Sakano et al., arXiv:1205.3005)."}, "notes": ["The bands, and so the gap, were made self-consistent with spin–orbit coupling, with no atom moved.", "The crystal has an inversion, which with time reversal keeps every level twofold, so no band's spins are split.", "Coordinates of k are in the reciprocal axes of the conventional cell.", "The remaining notes are on the crystal's structure and ground state.", "In our tests on compounds of Rh, Ir, Pd, Pt or Au with oxygen or a halogen, the gap in r²SCAN+rVV10 was typically 30 to 50% narrower than HSE06's, which may itself be too wide."], "values": {"r²SCAN_gap_without_the_coupling_eV": 1.42, "r²SCAN_gap_with_the_coupling_eV": 1.37, "valence_top_at": "zone-boundary point k = (0, 0, 0.5)", "conduction_bottom_at": "zone-boundary point k = (0.5, 0.5, 0.5)", "valence_spin_splitting_meV": 0, "valence_spin_splitting_coefficient_α_eV_Å": 0, "conduction_spin_splitting_meV": 0, "conduction_spin_splitting_coefficient_α_eV_Å": 0}, "structure": {"cell": {"a": 5.499, "b": 8.812, "c": 9.092, "alpha": 58.27, "beta": 82.09, "gamma": 85.14}, "sites": [["Au", "1a", 0, 0, 0], ["Au", "1e", 0.5, 0.5, 0], ["As", "2i", 0.0201, 0.7002, 0.6093], ["Se", "2i", 0.341, 0.0258, 0.7795], ["Se", "2i", 0.3846, 0.2221, 0.0364], ["Se", "2i", 0.4569, 0.7402, 0.2351], ["F", "2i", 0.0501, 0.5155, 0.2163], ["F", "2i", 0.0924, 0.3474, 0.5314], ["F", "2i", 0.1015, 0.9087, 0.4309], ["F", "2i", 0.1228, 0.7496, 0.7527], ["F", "2i", 0.2718, 0.2235, 0.3564], ["F", "2i", 0.314, 0.6248, 0.5778]], "relaxed_in": "r²SCAN+rVV10", "starting_structure": "a guess, made by putting other elements into another crystal's structure, and relaxing or resizing it with learned potentials"}, "ground_state": {"method": "r²SCAN+rVV10", "program": "dft", "energy_above_hull_meV_per_atom": 0, "magnetic_order": "none"}, "notes_on_the_results": {"notes": ["Without the coupling, neither edge is a threefold level that lies clear of the other bands, so no split-off energy is given."]}, "run_times": {"this_property": ["r²SCAN single point (22 atoms, 36 k-points): 20 s on 4 vCPUs (AMD EPYC).", "r²SCAN single point (22 atoms, 112 k-points): 18 s on 16 vCPUs (AMD EPYC).", "r²SCAN single point with band energies, 3 runs (22 atoms, 36 k-points): from 11 s (bands at 30 k-points) to 16 s (bands at 113 k-points) on 16 vCPUs (AMD EPYC), summing to 40 s.", "r²SCAN+SOC single point with band energies (22 atoms, 36 k-points, with a search for the band edges over many further k-points): 29 s on 16 vCPUs (AMD EPYC).", "Together these used 25 vCPU-minutes."]}}